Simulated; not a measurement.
{"film": "amorphous In–Ga–Zn oxide (In:Ga:Zn = 4:2:3)", "defect": "one added F", "series": "Added F atoms in amorphous In–Ga–Zn oxide (In:Ga:Zn = 4:2:3), from site to site", "method": "Plane-wave PAW DFT in our DFT code, at the one k-point (¼, ¼, ¼) and at the film's own fixed lattice. r²SCAN found the structures, with the middle of a smooth cutoff at 330 eV in the searches and then at 540 eV. HSE06, DD-PBE0 and HISS are single points at those structures, at 510 eV. DD-PBE0 has 1/ε∞ = 0.267 of exact exchange, by the film's calculated ε∞, and HISS is a double range-separated hybrid. An even number of electrons was relaxed without spin, and then tested for a lower magnetic state in r²SCAN, but not in the hybrids. \"HSE06, relaxed\" is no single point, but has each structure converged again in HSE06. At each charge DFT relaxed starting structures about the site. Where a first round of those gave a form of the wanted sort, with an even number of electrons, a learned potential proposed more. The lowest form of that sort was taken, which needn't be the lowest in the cell. Where hops were searched, it then settled, step by step, into any lower minimum that it reaches with its charge kept, either over less than 0.2 eV or, if that minimum is no hop away, by a way no higher than its lowest hop. The film wasn't annealed about it. Only the ion F⁻ was searched, between the film's atoms or in the place of an O that it pushes out. The first starts lay within about 3.5 Å of the chosen O, and were followed wherever they relaxed to. A formation energy has the Fermi level at the same method's conduction edge, counts F from ½F₂ at rest, and has Kumagai and Oba's correction for a charge's images. The edges are from a 2×2×2 mesh through Γ. Electrons that spread over more than a quarter of the atoms are the band's, and give no value. Atoms' charges and spins, lengths and harmonic wavenumbers are r²SCAN's, the last with all but the defect's own atoms held. A free energy adds the ideal gases, those atoms' modes and an O₂'s spin states, less the chosen O's three modes for each O of the film that those atoms include or replace, and no other change in the film's vibrations or edges. To see whether the glass itself had relaxed, each of r²SCAN's forms was undone and relaxed, which can miss a gain. A form one hop away wasn't, and may include one. It's the end of a hop that was recorded, and others may end lower. In, Ga and Zn count as bonded to O, F or N within 2.65, 2.35 and 2.5 Å, and to Cl within 0.35 more. Two anions are bonded within 2.1 Å, or 2.3 with Cl. A metal's count of O leaves out an added O₂. Its bond to O is broken or made if it passes that length by 0.15 Å on both sides. Coordinates are in Å from the middle of the defect's anions, or from the O that has most of a lone hole, as are a form's distances to the chosen site and to other forms. The film's change leaves out any atom that is added or taken out, with its bonds.", "film's_making": "The film is modelled by 6 cubic, periodic and stoichiometric cells of 168 atoms, with no surface and no hydrogen of their own. A learned potential cooled each from a melt, at 10 K/ps from 1,900 to 700 K, at no pressure. 2 more of this film's cells were dropped for beginning to crystallise. r²SCAN relaxed the cells to zero pressure, though a cube keeps a shear stress of about 1 GPa, and aged them: it put a vacancy (neutral, and +2) or a proton at each O, or a hydride beside each metal atom, relaxed, undid that and relaxed again, and kept any form that was over 0.04 eV lower with no O–O or metal–metal bond. A wider search can still find lower ones. A sputtered or ALD film isn't made so, and its structure may differ.", "known_errors": "At 30 sites of ten such defects in three compositions, r²SCAN's search was repeated with up to twice the starts and other random shakes. Of their 55 forms, 51 kept their energy within 0.05 eV. The other four differed by 0.3 to 0.5 eV (20 to 35% of r²SCAN's mean gap), two each way, so a search can miss a lower form. In cells four times as large, relaxed again in r²SCAN at the lower cutoff and with no new search, 55 formation energies moved by 0.13 eV, and 39 levels by 0.12 (root mean squares; both about 9% of that gap). Those of charged added O, of two holes and of two trapped electrons moved by up to 0.5. At the same structures, 16 r²SCAN levels differed in VASP by 0.04 eV, and 47 formation energies by 0.08 (root mean squares; 3 and 6% of that gap).", "lab_check": "No energy or level of this defect in an amorphous film was compared with a measurement, so those and their trends with composition are unchecked. In crystals, the enthalpies of making ZnF₂ and GaF₃ from their metals' oxides and F₂, with O₂ given off, were compared with measured ones, at 298 K and with r²SCAN's harmonic modes. HSE06's were 2.5% off (0.05 eV for each F; a root mean square), within our bar of 0.2 eV, r²SCAN's and DD-PBE0's 3%, and HISS's 6%. HSE06's gap of amorphous InGaZnO₄ is 21% under measured ones, and DD-PBE0's and HISS's are 8 to 9% over.", "cell": {"atoms": "In32 Ga16 Zn24 O96", "side_Å": 12.83, "film's_density_g/cm³": 6.04}, "site": "cell 1, site 120, an O that was chosen at random, apart from its cell's others", "cell's_gap_eV": {"r²SCAN": 1.17, "HSE06": 2.24, "DD-PBE0": 3.1, "HISS": 3.19, "HSE06, relaxed": 2.29}, "calculated_static_permittivity_in_the_correction": 13.1, "charges": [{"charge": "−1", "starting_structures": "45", "it_is": "a fluoride ion", "its_anions": [{"atom": "F", "its_metals_(and_how_many_O_each_has)": "Zn at 2.08 Å (4 O), Zn at 2.19 Å (4 O), Zn at 2.29 Å (4 O)", "Bader_charge_e": -0.81}], "from_the_chosen_site_Å": 5.39, "film's_change": {"furthest_move": "O by 0.50 Å", "bonds_broken": "1 Zn–O", "bonds_made": "1 In–O and 1 Zn–O"}, "atoms_within_3.5_Å_xyz": "F 0.00 0.00 0.00; Zn 0.58 1.67 -1.10; Zn -0.61 0.11 2.10; Zn -0.54 -1.07 -1.95; O -2.32 -0.74 -1.15; O 0.76 -2.39 -1.21; O -0.50 2.02 1.89; O 1.93 2.03 0.39; Zn -2.31 1.18 -1.18; O 0.51 0.35 -2.83; Zn -2.28 -1.93 0.45; O -1.11 2.66 -1.30; O -1.50 -1.64 2.28; Ga 2.50 -1.84 -0.82; O 2.98 -1.12 0.92; O 1.07 0.03 3.14; Ga 3.22 0.74 0.62", "its_own_atoms'_wavenumbers_cm⁻¹": [280, 251, 175], "formation_energy_eV": {"r²SCAN": -3.01, "HSE06": -2.96, "DD-PBE0": -3.36, "HISS": -3.59, "HSE06, relaxed": -2.99}, "of_which_the_images'_correction_in_r²SCAN_eV": 0.1, "to_add_for_a_free_energy_eV": {"against": "1 bar of F₂", "100 °C": 0.31, "250 °C": 0.42}}], "note_on_the_runs": "A run of rough relaxations has up to four, with the time of all and the steps of the longest.", "run_times": ["rough r²SCAN relaxations of a search, in our DFT code, 13 runs (168 to 169 atoms): 99 to 1,555 s each on 4 vCPUs (AMD EPYC, Intel Xeon).", "relaxations with a learned potential, and not DFT (169 atoms): 9 s on one shared H100.", "r²SCAN relaxation and single point, in our DFT code (169 atoms): 367 s on 8 vCPUs (Intel Xeon).", "single points in HSE06, DD-PBE0, HISS, with the search for lower states, in our DFT code (169 atoms): 60 s on one H100.", "HSE06 relaxation and single point, in our DFT code (169 atoms): 27 s on one H100.", "r²SCAN force constants by finite differences, in our DFT code, 2 runs (168 to 169 atoms): 205 to 368 s each on 8 vCPUs (AMD EPYC, Intel Xeon).", "the molecule F₂ in each method, with its modes, in our DFT code (2 atoms): 270 s on 8 vCPUs (AMD EPYC).", "rough r²SCAN relaxations of a search, in our DFT code (168 atoms): 52 s on 8 vCPUs (AMD EPYC).", "r²SCAN relaxation and single point, in our DFT code (168 atoms): 16 s on one H200.", "single points in HSE06, DD-PBE0, HISS, with the search for lower states, in our DFT code (168 atoms): 43 s on one H200.", "HSE06 relaxation and single point, in our DFT code (168 atoms): 34 s on one H200.", "single points in r²SCAN, HSE06, DD-PBE0, HISS, with the search for lower states, in our DFT code (168 atoms): 123 s on one H200.", "single points in HSE06, with the search for lower states, in our DFT code (168 atoms): 40 s on one H200."]}